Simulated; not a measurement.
{"formula": "Y2Si3O3N4", "space_group": "P-42_1m", "property": "infrared spectrum", "method": {"name": "r²SCAN, from the harmonic vibrations at Γ and the Born charges", "program": "dft", "known_error": "In our tests of r²SCAN on 200 measured infrared and Raman lines of 41 crystals, half of the frequencies were within 1.6% and nine in ten within 7%, soft ones worst, but no intensity was compared with a measurement."}, "notes": ["By symmetry, the optical modes are 10A1 + 7B1, seen in Raman spectra alone; 10B2 + 18E, seen in both Raman and infrared spectra; and 6A2, seen in neither.", "Only a few kinds of bond are examined in naming a mode's motion, so it may also stretch others.", "The lines are at their harmonic, transverse frequencies. Stability away from Γ wasn't calculated. Intensities are areas, averaged over directions and for a mole of the formula as it's written. A relative one has the largest as 100, and is null where symmetry forbids the line. Brackets give the direction of the field that is absorbed. Only the main shares of the kinetic energy are given.", "The remaining notes are on the crystal's structure and ground state.", "The gap in r²SCAN is typically 20 to 30% too narrow, by our tests."], "caution": "Some of these results are doubtful; see the notes after them.", "structure": {"cell": {"a": 7.591, "c": 4.903}, "sites": [["Y", "4e", 0.1702, 0.6702, 0.4965], ["Si", "2a", 0, 0, 0], ["Si", "4e", 0.3551, 0.8551, 0.0549], ["O", "2c", 0, 0.5, 0.8165], ["O", "4e", 0.3688, 0.8688, 0.7218], ["N", "8f", 0.0766, 0.1677, 0.7928]], "relaxed_in": "r²SCAN", "starting_structure": "a calculated one from the Materials Project"}, "values": {"infrared_active_lines": 28, "strongest_line_cm-1": 965, "its_intensity_km_per_mol": 3057, "total_intensity_km_per_mol": 12330, "highest_polar_longitudinal_frequency_cm-1": 1065, "lines": [{"frequency_cm-1": 95, "symmetry": "B1", "relative_intensity": null, "raman_active": true, "kinetic_energy": "Y 97%"}, {"frequency_cm-1": 109, "symmetry": "E (⊥ c)", "relative_intensity": 0, "raman_active": true, "kinetic_energy": "Y 62%, N 20%"}, {"frequency_cm-1": 116, "symmetry": "A2", "relative_intensity": null, "raman_active": false, "kinetic_energy": "Y 74%, N 17%"}, {"frequency_cm-1": 135, "symmetry": "A1", "relative_intensity": null, "raman_active": true, "kinetic_energy": "Y 98%"}, {"frequency_cm-1": 161, "symmetry": "E (⊥ c)", "relative_intensity": 29, "raman_active": true, "kinetic_energy": "Y 48%, N 27%, Si 18%"}, {"frequency_cm-1": 167, "symmetry": "E (⊥ c)", "relative_intensity": 0, "raman_active": true, "kinetic_energy": "Y 74%"}, {"frequency_cm-1": 193, "symmetry": "A1", "relative_intensity": null, "raman_active": true, "kinetic_energy": "Y 87%"}, {"frequency_cm-1": 217, "symmetry": "E (⊥ c)", "relative_intensity": 0, "raman_active": true, "kinetic_energy": "Y 32%, Si 31%, O 23%"}, {"frequency_cm-1": 221, "symmetry": "B2 (∥ c)", "relative_intensity": 6, "raman_active": true, "kinetic_energy": "Y 82%"}, {"frequency_cm-1": 240, "symmetry": "B1", "relative_intensity": null, "raman_active": true, "kinetic_energy": "N 43%, Si 30%, O 25%"}, {"frequency_cm-1": 245, "symmetry": "A2", "relative_intensity": null, "raman_active": false, "kinetic_energy": "N 58%, Y 22%, Si 16%"}, {"frequency_cm-1": 260, "symmetry": "A1", "relative_intensity": null, "raman_active": true, "kinetic_energy": "O 48%, Si 23%, N 19%"}, {"frequency_cm-1": 262, "symmetry": "E (⊥ c)", "relative_intensity": 10, "raman_active": true, "kinetic_energy": "O 34%, Y 28%, N 20%"}, {"frequency_cm-1": 275, "symmetry": "B2 (∥ c)", "relative_intensity": 20, "raman_active": true, "kinetic_energy": "Y 58%, N 25%"}, {"frequency_cm-1": 291, "symmetry": "E (⊥ c)", "relative_intensity": 0, "raman_active": true, "kinetic_energy": "N 42%, O 35%, Si 22%"}, {"frequency_cm-1": 295, "symmetry": "B1", "relative_intensity": null, "raman_active": true, "kinetic_energy": "O 50%, Si 31%, N 18%"}, {"frequency_cm-1": 309, "symmetry": "A2", "relative_intensity": null, "raman_active": false, "kinetic_energy": "O 70%, N 23%"}, {"frequency_cm-1": 322, "symmetry": "A1", "relative_intensity": null, "raman_active": true, "kinetic_energy": "N 40%, O 31%, Si 28%"}, {"frequency_cm-1": 325, "symmetry": "B2 (∥ c)", "relative_intensity": 2, "raman_active": true, "kinetic_energy": "O 70%, Si 22%"}, {"frequency_cm-1": 331, "symmetry": "E (⊥ c)", "relative_intensity": 6, "raman_active": true, "kinetic_energy": "O 85%"}, {"frequency_cm-1": 346, "symmetry": "A1", "relative_intensity": null, "raman_active": true, "kinetic_energy": "O 51%, N 46%"}, {"frequency_cm-1": 354, "symmetry": "E (⊥ c)", "relative_intensity": 0, "raman_active": true, "kinetic_energy": "O 42%, Si 34%, N 19%"}, {"frequency_cm-1": 374, "symmetry": "B1", "relative_intensity": null, "raman_active": true, "kinetic_energy": "N 62%, Si 27%"}, {"frequency_cm-1": 387, "symmetry": "B2 (∥ c)", "relative_intensity": 0, "raman_active": true, "kinetic_energy": "Si 48%, O 41%"}, {"frequency_cm-1": 412, "symmetry": "E (⊥ c)", "relative_intensity": 0, "raman_active": true, "kinetic_energy": "Si 48%, O 30%, N 22%"}, {"frequency_cm-1": 453, "symmetry": "B2 (∥ c)", "relative_intensity": 1, "raman_active": true, "kinetic_energy": "N 61%, Si 21%, O 16%"}, {"frequency_cm-1": 471, "symmetry": "E (⊥ c)", "relative_intensity": 71, "raman_active": true, "kinetic_energy": "N 37%, O 32%, Si 31%"}, {"frequency_cm-1": 488, "symmetry": "B1", "relative_intensity": null, "raman_active": true, "kinetic_energy": "N 52%, Si 33%"}, {"frequency_cm-1": 495, "symmetry": "A2", "relative_intensity": null, "raman_active": false, "kinetic_energy": "Si 42%, N 38%, O 18%"}, {"frequency_cm-1": 518, "symmetry": "A1", "relative_intensity": null, "raman_active": true, "kinetic_energy": "O 71%, N 17%"}, {"frequency_cm-1": 528, "symmetry": "E (⊥ c)", "relative_intensity": 10, "raman_active": true, "kinetic_energy": "Si 48%, N 45%"}, {"frequency_cm-1": 555, "symmetry": "B2 (∥ c)", "relative_intensity": 0, "raman_active": true, "kinetic_energy": "O 59%, N 23%, Si 17%"}, {"frequency_cm-1": 611, "symmetry": "E (⊥ c)", "relative_intensity": 0, "raman_active": true, "kinetic_energy": "N 72%, O 15%"}, {"frequency_cm-1": 649, "symmetry": "A1", "relative_intensity": null, "raman_active": true, "kinetic_energy": "Si 67%, O 24%"}, {"frequency_cm-1": 674, "symmetry": "B2 (∥ c)", "relative_intensity": 6, "raman_active": true, "kinetic_energy": "Si 48%, O 27%, N 25%"}, {"frequency_cm-1": 684, "symmetry": "A2", "relative_intensity": null, "raman_active": false, "kinetic_energy": "N 87%", "motion": "stretches Si–N"}, {"frequency_cm-1": 719, "symmetry": "E (⊥ c)", "relative_intensity": 2, "raman_active": true, "kinetic_energy": "N 58%, Si 24%, O 18%", "motion": "stretches Si–N"}, {"frequency_cm-1": 735, "symmetry": "A1", "relative_intensity": null, "raman_active": true, "kinetic_energy": "N 75%"}, {"frequency_cm-1": 758, "symmetry": "B1", "relative_intensity": null, "raman_active": true, "kinetic_energy": "Si 54%, N 46%", "motion": "stretches Si–N"}, {"frequency_cm-1": 766, "symmetry": "E (⊥ c)", "relative_intensity": 7, "raman_active": true, "kinetic_energy": "Si 59%, N 35%", "motion": "stretches Si–N"}, {"frequency_cm-1": 771, "symmetry": "B2 (∥ c)", "relative_intensity": 9, "raman_active": true, "kinetic_energy": "N 41%, Si 36%, O 22%"}, {"frequency_cm-1": 857, "symmetry": "E (⊥ c)", "relative_intensity": 1, "raman_active": true, "kinetic_energy": "O 48%, Si 41%", "motion": "stretches Si–O"}, {"frequency_cm-1": 867, "symmetry": "A1", "relative_intensity": null, "raman_active": true, "kinetic_energy": "O 56%, Si 36%", "motion": "stretches Si–O"}, {"frequency_cm-1": 886, "symmetry": "B2 (∥ c)", "relative_intensity": 85, "raman_active": true, "kinetic_energy": "Si 50%, O 41%", "motion": "stretches Si–O"}, {"frequency_cm-1": 914, "symmetry": "E (⊥ c)", "relative_intensity": 34, "raman_active": true, "kinetic_energy": "O 59%, Si 25%, N 16%", "motion": "stretches Si–O"}, {"frequency_cm-1": 965, "symmetry": "E (⊥ c)", "relative_intensity": 100, "raman_active": true, "kinetic_energy": "N 72%, Si 28%", "motion": "stretches Si–N"}, {"frequency_cm-1": 995, "symmetry": "B1", "relative_intensity": null, "raman_active": true, "kinetic_energy": "N 77%, Si 23%", "motion": "stretches Si–N"}, {"frequency_cm-1": 1041, "symmetry": "B2 (∥ c)", "relative_intensity": 0, "raman_active": true, "kinetic_energy": "N 82%, Si 17%", "motion": "stretches Si–N"}, {"frequency_cm-1": 1049, "symmetry": "A1", "relative_intensity": null, "raman_active": true, "kinetic_energy": "N 84%", "motion": "stretches Si–N"}, {"frequency_cm-1": 1049, "symmetry": "E (⊥ c)", "relative_intensity": 0, "raman_active": true, "kinetic_energy": "N 58%, O 26%, Si 16%", "motion": "stretches Si–N"}, {"frequency_cm-1": 1076, "symmetry": "A2", "relative_intensity": null, "raman_active": false, "kinetic_energy": "N 76%, Si 23%", "motion": "stretches Si–N"}]}, "ground_state": {"method": "r²SCAN", "program": "dft", "energy_above_hull_meV_per_atom": 26, "magnetic_order": "none"}, "notes_on_the_results": {"notes": ["The second strongest line, at 886 cm⁻¹, is 85% as strong as the strongest, so a small error could make them change places.", "The Born charges, as means over directions and each element's atoms, are 3.73 for Y, 3.10 for Si, −2.20 for O and −2.55 for N. A line's dipole needn't follow from the mean Born charges, since their principal values run from −3.08 to −1.82 for O and from −3.21 to −2.15 for N."]}, "run_times": {"this_property": ["r²SCAN DFPT Γ-point phonons, permittivity and Born charges with their ground state (24 atoms, 45 k-points, further k-points of its own for the field's response): 88 s on 16 vCPUs (Intel Xeon Platinum 8259CL)."]}}